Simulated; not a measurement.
{"formula": "YCrOTe2", "space_group": "C2/m", "property": "relaxed structure and formation energy", "method": {"name": "r²SCAN", "program": "dft", "known_error": "On magnetic metals in our tests, it missed measured formation enthalpies by 0.08 eV per atom and volumes by 2% on average. Its competing phases and elements may have used one too. Put on one zero, their energies agreed within 0.13 meV per atom in nine of ten, but about one magnetic run in fifty ended in another state."}, "notes": ["A learned potential took the relaxation's first steps, and DFT finished it. No distortion of lower symmetry was looked for, except any that an order of spins or orbitals brings, so the crystal may be unstable against one.", "The values with spin–orbit coupling rest on a further run, with no atom moved and the spins started along c. All the others leave it out.", "The hull is built from a list of measured and predicted phases of these elements, in the same method. Most of those were relaxed by a learned potential and then loosely by DFT, which in a few left the potential's cell as it was.", "In our tests the cohesive energies of 22 transition metals missed by 0.4 eV per atom on average, and a compound carries its elements' errors in proportion.", "The states at the Fermi level are averaged over about 0.1 eV.", "A label such as Cr1 counts that element's sites, in the structure's order.", "Our list of phases has no other structure of this formula, so none was compared.", "r²SCAN can give a metal moments that are too large, or that the real one lacks, and can choose the wrong order."], "values": {"formation_energy_eV_per_atom": -1.739, "energy_above_hull_meV_per_atom": 118, "cohesive_energy_eV_per_atom": 4.74, "band_gap_eV": 0.0, "states_at_fermi_level_per_eV_per_atom": 0.23, "unenhanced_sommerfeld_coefficient_mJ_per_K2_per_mol_of_atoms": 0.54, "density_g_per_cm3": 6.33, "volume_Å3_per_atom": 21.61, "magnetic_order": "ferromagnetic", "kind_of_order_is_decided_in_this_method": true, "net_moment_μB_per_formula_unit": 3.12, "formation_energy_with_spin_orbit_eV_per_atom": -1.735, "band_gap_with_spin_orbit_eV": 0.0, "states_at_fermi_level_with_spin_orbit_per_eV_per_atom": 0.23, "dimensions_of_bonding": 3, "is_polar": false, "nearest_neighbours_Å": {"Cr–O": 2.07, "Y–O": 2.26, "Cr–Te": 2.68}, "neighbours": {"Y": "3 O (1 at 2.26 and 2 at 2.28 Å) and 5 Te (1 at 3.21, 2 at 3.27 and 2 at 3.45 Å) [YO₃Te₅ square antiprism; 1 more Te at 3.96 Å]", "Cr1": "6 Te (4 at 2.68 and 2 at 2.86 Å) [CrTe₆ octahedron, angles 86 to 94°]", "Cr2": "2 O at 2.07 Å (180° apart) and 4 Te at 2.80 Å [CrO₂Te₄ octahedron]", "O": "1 Cr at 2.07 Å and 3 Y (1 at 2.26 and 2 at 2.28 Å)", "Te1": "3 Cr (2 at 2.80 and 1 at 2.86 Å) and 3 Y (1 at 3.21 and 2 at 3.45 Å)", "Te2": "2 Cr at 2.68 Å (94° apart) and 2 Y at 3.27 Å"}, "shortest_distances_of_other_pairs_Å": {"Y–Y": 3.51, "Y–Cr": 3.58, "Cr–Cr": 3.92}, "lowest_mixture_of_other_formulas": [{"formula": "Cr2Te3", "space_group": "P-31c", "share_of_atoms": 0.5, "formation_energy_eV_per_atom": -0.459, "structure_is_from": "the Materials Project"}, {"formula": "Y2O2Te", "space_group": "I4/mmm", "share_of_atoms": 0.5, "formation_energy_eV_per_atom": -3.255, "structure_is_from": "the Materials Project"}], "energy_above_that_mixture_meV_per_atom": 118}, "structure": {"cell": {"a": 11.933, "b": 3.922, "c": 9.275, "beta": 95.44}, "sites": [["Y", "4i", 0.2104, 0, 0.3466], ["Cr", "2a", 0, 0, 0], ["Cr", "2d", 0, 0.5, 0.5], ["O", "4i", 0.3342, 0, 0.5467], ["Te", "4i", 0.0595, 0, 0.7089], ["Te", "4i", 0.351, 0, 0.9316]], "relaxed_in": "r²SCAN", "before_relaxation": {"source": "a calculated one, made by putting other elements into a structure from the Materials Project or the Crystallography Open Database and relaxing it with the learned potential PET-OMat", "space_group": "C2/m", "cell": {"a": 12, "b": 3.919, "c": 9.299, "beta": 95.83}, "sites": [["Y", "4i", 0.2091, 0, 0.3469], ["Cr", "2a", 0, 0, 0], ["Cr", "2d", 0, 0.5, 0.5], ["O", "4i", 0.3331, 0, 0.5474], ["Te", "4i", 0.0646, 0, 0.7198], ["Te", "4i", 0.3509, 0, 0.9347]]}}, "notes_on_the_results": {"notes": ["Through its 3 O and 5 Te, Y shares faces with 2 Y and 2 Cr, edges with 2 Y and 2 Cr, and corners with 4 Y and 6 Cr. Through its 6 Te, Cr1 shares faces with 2 Y, edges with 2 Cr, and corners with 8 Y and 4 Cr (Cr–Te–Cr 126°). Through its 2 O and 4 Te, Cr2 shares faces with 2 Y, edges with 4 Y and 2 Cr, and corners with 4 Y and 4 Cr (Cr–Te–Cr 126°).", "The formation energy is relative to hcp Y (ferromagnetic in r²SCAN, unlike the real metal; the moments lower that metal by about 40 meV per Y atom), antiferromagnetic bcc Cr, O₂ molecules and trigonal Te.", "Its electrons could fill whole bands, but these overlap the next by at least 1.07 eV."]}, "run_times": {"relaxation_and_ground_state": ["r²SCAN single point (10 atoms, 48 k-points, spin-polarised): 14 s on 4 vCPUs (AMD EPYC).", "r²SCAN single point, 21 runs (spin-polarised): from 9 s (10 atoms, 225 k-points, light settings) to 81 s (40 atoms, 120 k-points) on 16 vCPUs, summing to 10 min.", "r²SCAN relaxation, 2 runs (spin-polarised): 20 s (10 atoms, 200 k-points, 6 steps) and 96 s (20 atoms, 240 k-points, 7 steps) on 16 vCPUs (AMD EPYC).", "r²SCAN single point with band energies (10 atoms, 480 k-points, bands at 315 k-points, spin-polarised): 37 s on 16 vCPUs (AMD EPYC).", "r²SCAN single point with density of states (10 atoms, 96 k-points, 768-point k-mesh for the density of states, spin-polarised): 18 s on 16 vCPUs (AMD EPYC).", "r²SCAN+SOC single point with density of states (10 atoms, 96 k-points, 768-point k-mesh for the density of states): 3.4 min on 16 vCPUs (AMD EPYC).", "Together these used 4.4 vCPU-hours."]}}